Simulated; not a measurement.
{"formula": "Nb3V4Sn2", "space_group": "P-3m1", "property": "magnetic ordering temperature, exchange couplings and magnons", "method": {"name": "r²SCAN linear response, with a classical Monte Carlo", "program": "The DFT code and UppASD 6.0.2"}, "notes": ["These values belong to the calculated collinear order, which may well not be the real one, and another order would have others.", "The spins are turned slightly, with all the electrons free to relax, and the energy is mapped on E = −Σ J e·e over pairs of unit vectors, so a positive J favours parallel spins.", "The Curie–Weiss temperature is much rougher than an ordering temperature, and can have the wrong sign where couplings compete.", "A coupling's neighbours are the number of such pairs that an atom of its first site has, on average.", "An element's sites are numbered as they come in the structure.", "The values leave out spin–orbit coupling.", "The remaining notes are on the crystal's structure and ground state.", "r²SCAN can give a metal moments that are too large, or that the real one lacks, and can choose the wrong order.", "r²SCAN's large moments on V made several metals' volumes over 5% too large in our tests."], "caution": "Some of these results are doubtful; see the notes after them.", "structure": {"cell": {"a": 4.55, "c": 8.469}, "sites": [["Nb", "1a", 0, 0, 0], ["Nb", "2d", "1/3", "2/3", 0.4307], ["V", "2c", 0, 0, 0.3388], ["V", "2d", "1/3", "2/3", 0.1027], ["Sn", "2d", "1/3", "2/3", 0.7727]], "relaxed_in": "r²SCAN", "starting_structure": "a calculated one from the Alexandria database"}, "values": {"neel_temperature_K": 1300, "mean_field_temperature_K": 1780, "curie_weiss_temperature_K": -557, "model_keeps_the_order": true, "magnon_bandwidth_meV": 679, "fastest_magnon_speed_km_per_s": 99, "mean_spins_with_what_they_induce_μB": {"V1": 1.65, "V2": 1.93}, "chief_couplings": [{"pair": "V1–V1", "distance_Å": 2.73, "neighbours": 1, "spins": "opposed", "J_meV": -44.4}, {"pair": "V1–V1", "distance_Å": 4.55, "neighbours": 6, "spins": "parallel", "J_meV": 7.1}, {"pair": "V1–V1", "distance_Å": 5.74, "neighbours": 1, "spins": "opposed", "J_meV": 39.8}, {"pair": "V2–V2", "distance_Å": 3.15, "neighbours": 3, "spins": "opposed", "J_meV": -64.8}, {"pair": "V2–V2", "distance_Å": 4.55, "neighbours": 6, "spins": "parallel", "J_meV": 22.8}, {"pair": "V1–V2", "distance_Å": 3.3, "neighbours": 3, "spins": "opposed", "J_meV": -41.9}, {"pair": "V1–V2", "distance_Å": 4.57, "neighbours": 3, "spins": "parallel", "J_meV": 14.4}]}, "ground_state": {"method": "r²SCAN", "program": "dft", "energy_above_hull_meV_per_atom": 29, "magnetic_order": "antiferromagnetic"}, "notes_on_the_results": {"notes": ["The state that began with all its spins parallel has moments of quite other sizes, and lies 115 meV per spin above this order in r²SCAN, which is far less than in the model. So its spins don't follow the model, and none of these values can be relied on.", "In this calculation it is a metal. The moment on Nb2 (0.23 μB) counts as induced, and not as a spin. Induced moments are by Hirshfeld's partitioning.", "All of one atom's couplings add up to: V1 +219, V2 +569 meV. In such a sum each counts as positive where it favours this order. The model fades them out between 12 and 24 Å, and each sum is of the faded ones, though the chief couplings are given whole. In the model, parallel spins lie 261 meV per spin above this order, with the structure held.", "In the model this order is stable against every small turn, so no spiral, canting or other order lies lower.", "The magnons are from linear spin-wave theory without anisotropy. The higher magnons would be broadened by the electrons' spin flips.", "The response is on a k-mesh of 726 points, with a smearing of 0.1 eV.", "A metal's distant couplings converge slowly. In our test on 142 metals of up to 16 atoms, by the force theorem, a k-mesh 1.5 times as fine, with the couplings faded out by 36 Å, changed the mean-field temperature by a median 1%. It changed those stiffnesses and magnon speeds that we would give as values by a median 3%, and one in ten by over 14%, and it reversed the order's stability against small turns in 9 of the metals."]}, "run_times": {"this_property": ["r²SCAN single point (9 atoms, 144 k-points, spin-polarised, light settings): 18 s on 4 vCPUs (Intel Xeon).", "r²SCAN single point with exchange couplings (9 atoms, 726 k-points, spin-polarised): 11 min on 16 vCPUs (Intel Xeon).", "UppASD, classical Heisenberg Monte Carlo temperature scan with the model's ground state and spin waves (4 spins and 3,092 couplings per cell, supercells of some thousands of spins): 5.7 min on 4 vCPUs (AMD EPYC).", "Together these used 3.3 vCPU-hours."]}}